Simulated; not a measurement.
{"formula": "C6H4F8N2P4", "space_group": "P-1", "property": "refractive index and optical absorption", "method": {"name": "r²SCAN+rVV10 by independent particles, moved to HSE06's gap, without excitons, local fields, phonons or spin–orbit coupling", "program": "dft", "known_error": "In our tests on three crystals of molecules or rare-gas atoms the refractive index was 6 to 9% too high, partly because their relaxed cells are denser than the measured ones."}, "notes": ["The onsets rest on HSE06's gap, which is too narrow in such crystals, and leave out excitons, which lower a real edge and so take back much of that error, or reverse it. In our two tests, that gap lay 0.3 and 0.4 eV above the measured edge of absorption.", "Coordinates of k are in the reciprocal axes of the conventional cell.", "The remaining notes are on the crystal's structure and ground state.", "In a crystal of molecules, the gap in r²SCAN+rVV10 was typically 35 to 45% narrower than by G₀W₀ in our tests."], "structure": {"cell": {"a": 7.28, "b": 8.64, "c": 10.063, "alpha": 83.9, "beta": 87.26, "gamma": 88.91}, "sites": [["C", "2i", 0.0126, 0.1389, 0.059], ["C", "2i", 0.1158, 0.876, 0.0366], ["C", "2i", 0.1284, 0.0137, 0.0955], ["C", "2i", 0.3325, 0.49, 0.5736], ["C", "2i", 0.4085, 0.3609, 0.5189], ["C", "2i", 0.4243, 0.6303, 0.5541], ["H", "2i", 0.0223, 0.2473, 0.1032], ["H", "2i", 0.231, 0.0219, 0.1681], ["H", "2i", 0.2034, 0.4802, 0.6312], ["H", "2i", 0.3674, 0.7319, 0.5964], ["P", "2i", 0.1569, 0.1786, 0.4196], ["P", "2i", 0.2052, 0.6223, 0.2128], ["P", "2i", 0.3336, 0.0791, 0.6648], ["P", "2i", 0.4277, 0.7109, 0.9743], ["N", "2i", 0.2425, 0.7508, 0.0751], ["N", "2i", 0.3089, 0.2168, 0.534], ["F", "2i", 0.0151, 0.551, 0.1768], ["F", "2i", 0.0346, 0.3335, 0.4156], ["F", "2i", 0.1119, 0.7383, 0.3096], ["F", "2i", 0.2771, 0.2363, 0.2873], ["F", "2i", 0.3266, 0.6681, 0.8464], ["F", "2i", 0.3142, 0.1844, 0.7848], ["F", "2i", 0.4697, 0.885, 0.9145], ["F", "2i", 0.4463, 0.9278, 0.3379]], "relaxed_in": "r²SCAN+rVV10", "starting_structure": "a measured one from the Crystallography Open Database"}, "values": {"refractive_index_at_long_wavelengths": 1.67, "electronic_permittivity": 2.77, "refractive_index_at_589_nm": 1.7, "refractive_index_at_589_nm_by_polarisation": {"nearly perpendicular to the ab plane": 1.67, "at 10° from a": 1.68, "at 12° from b": 1.75}, "birefringence_at_long_wavelengths": 0.072, "birefringence_at_589_nm": 0.082, "abbe_number": 28, "onset_of_direct_absorption_at_1_per_μm_eV": 5.2, "onset_above_band_gap_eV": 0.05, "onset_of_direct_absorption_at_10_per_μm_eV": 5.25, "direct_absorption_at_589_nm_per_μm": 0, "efficiency_of_an_ideal_solar_cell_0.5_μm_thick_by_direct_absorption_percent": 0.0}, "ground_state": {"method": "r²SCAN+rVV10", "program": "dft", "energy_above_hull_meV_per_atom": 216, "magnetic_order": "none"}, "notes_on_the_results": {"notes": ["Every transition is moved up by 0.82 eV, which makes the least direct gap 5.20 eV, as in HSE06. The band gap in HSE06 is 5.15 eV, and without phonons nothing is absorbed between the two.", "The transition across r²SCAN+rVV10's least direct gap, at a point near k = (0.05, −0.17, 0.06), is allowed: its Kane energy 2|p|²/m is 1.10 eV, as a mean over polarisations.", "Some polarisation reaches 1 per μm at 5.20 eV, and at 5.29 eV all of them do, a spread of 0.09 eV. The first polarisation lies at 29° from b and the last at 46° from c, 86° apart.", "Up to 12 eV, the mean ε₂, smoothed by 0.1 eV, has peaks of 3.7 at 5.9 eV, 2.1 at 7.6 eV and 1.5 at 10.1 eV.", "The remaining notes are on the crystal's structure and ground state.", "Its volume ends 7% smaller than in the measured structure from which it began. The calculation leaves out thermal and zero-point expansion."]}, "run_times": {"this_property": ["HSE06 single point with band energies (48 atoms, 12 k-points, bands at 7 k-points): 26 s on 32 vCPUs (AMD EPYC).", "r²SCAN+rVV10 single point with independent-particle optics (48 atoms, 36 k-points, 251 bands, k·p interpolation between the k-points): 1.8 min on 16 vCPUs (Intel Xeon).", "r²SCAN+rVV10 single point with independent-particle optics (48 atoms, 36 k-points, 1 k-point for the optics, 80 empty bands): 41 s on 16 vCPUs (Intel Xeon).", "Together these used 54 vCPU-minutes."]}}